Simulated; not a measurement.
{"formula": "Sm5Ga3", "space_group": "P4/ncc", "property": "orbital make-up of the electronic states", "method": {"name": "r²SCAN, with Löwdin's projections of the states", "program": "our DFT code", "known_error": "In our tests on 61 crystals, our DFT code and VASP agreed within 0.05 eV on a centre and 1 point on a share nine times in ten, but another choice of orbitals often changes a share by 10 to 60% of itself, and typically moves a centre by 0.1 eV, or by 0.3 for an early metal's d and 0.7 for a metal's p."}, "notes": ["Our DFT code projects the states on free atoms' orbitals, made orthogonal by Löwdin's method, and our own script averages over energy, so counts and shares are approximate.", "A shell's centre is the mean energy of the middle 80% of its filled states, over all its element's atoms, and its marks are the means around their 10% and 90% points. Its count includes its share of the bonds, so a formally empty shell has one too.", "Energies are from the Fermi level, and states are counted down to −17 eV. A shell may have gaps between its marks, so its centre is a mean and needn't be a level. Weight in a distant band can pull a mark far out, and the centre too.", "Densities of states are of both spins, and are converged to about 5%, except beside narrow peaks and in dips. Those at the Fermi level are averaged over about 0.1 eV, so beside a steep edge they take in its tail.", "The rest of the states lies in shells that aren't named, such as most elements' outer s, or in no orbital, as between the atoms. Most metals' empty p shells aren't projected on, so their neighbours' counts and shares take in part of that weight.", "The d shell of Sm is wide enough to take in part of the neighbours' states, so its weight in the filled states and at the Fermi level can be too high.", "The remaining notes are on the crystal's structure and ground state.", "Sm is calculated as trivalent, with its 4f electrons held in the core, so their moment and levels are left out. Its PAW file is pslibrary's, regenerated with an added f projector that was set by agreement with VASP."], "caution": "The crystal's structure or ground state is in some doubt; see the notes after the results.", "values": {"filled_shells": {"Sm 5d": {"electrons_per_atom": 2.1, "centre_eV": -1.38, "lower_mark_eV": -4.8, "upper_mark_eV": -0.3}, "Ga 4s": {"electrons_per_atom": 1.2, "centre_eV": -6.05, "lower_mark_eV": -7.3, "upper_mark_eV": -4.1}, "Ga 4p": {"electrons_per_atom": 2.4, "centre_eV": -1.47, "lower_mark_eV": -3.4, "upper_mark_eV": -0.4}}, "states_at_the_fermi_level_per_eV_per_atom": 0.7, "mean_states_per_eV_per_atom_in_ranges_from_the_fermi_level": {"−1.5 to 0 eV": 0.96, "−0.3 to 0 eV": 0.73, "0 to 0.3 eV": 0.79, "0 to 1.5 eV": 0.96}, "shares_at_the_fermi_level_percent": {"Sm 5d": 74, "Ga 4p": 19, "Ga 4s": 1, "the rest": 6}, "states_at_the_fermi_level_per_eV_per_atom_of_its_element": {"Sm 5d": 0.83, "Ga 4s": 0.02, "Ga 4p": 0.34}}, "structure": {"origin_choice": 2, "cell": {"a": 7.769, "c": 14.394}, "sites": [["Sm", "4c", 0.25, 0.25, 0.2208], ["Sm", "16g", 0.0649, 0.5922, 0.1037], ["Ga", "4c", 0.25, 0.25, 0.0059], ["Ga", "8f", 0.1305, 0.8695, 0.25]], "relaxed_in": "r²SCAN", "starting_structure": "a measured one from the Crystallography Open Database"}, "ground_state": {"method": "r²SCAN", "program": "our DFT code", "energy_above_hull_meV_per_atom": 1, "magnetic_order_without_4f_moments": "ferromagnetic", "kind_of_order_is_decided_in_this_method": false}, "notes_on_the_results": {"notes": ["Within 1.5 eV of the Fermi level the density of states, per eV and atom and averaged over about 0.1 eV, is highest (1.46) at −0.75 eV. It stays above half of that from −1.43 to −0.12 eV. Within 1.5 eV of the Fermi level it is lowest (0.42) at the upper end of that range.", "The remaining notes are on the crystal's structure and ground state.", "The magnetic order is undecided, since a rougher run with opposed spins, which are slight within the atomic spheres, ended near or below parallel spins and wasn't followed up. DFT often gives a metal weak moments, outside its 4f shells, that the real one lacks, so this one's may not be real. In the real crystal, ordered 4f spins can induce such weak moments, and set their order."]}, "run_times": {"this_property": ["Our DFT code, r²SCAN single point with density of states (32 atoms, 75 k-points, 405-point k-mesh for the density of states, spin-polarised): 5.6 min on 16 vCPUs (AMD EPYC)."]}}